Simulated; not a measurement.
{"material": "amorphous Zr₀.₈Mg₀.₂O₁.₈ on monolayer MoS₂", "family": "amorphous insulators on monolayer channels", "design": {"channel": "MoS2", "host": "Zr", "guest": "Mg", "share": 0.2, "nitrogen": 0}, "what": "one periodic stack of amorphous Zr₀.₈Mg₀.₂O₁.₈ and monolayer MoS₂, with two interfaces", "formula": "Mg8Mo12Zr32H8O76S24", "method": "A stack is periodic, with one perfect trigonal prismatic sheet of 12 formula units between the two faces of a film of the insulator. The film was melted and quenched alone by the learned potential PET-MAD, with every mass set to 25 u, and four hydrogens on each face, which extra anions balance (two H₂O in an oxide). Restraints kept it within 21 Å, the anions apart, and each hydrogen on an anion near its face. That potential, with D3's dispersion, laid the sheet on the film and set the stack's height. Then r²SCAN+rVV10 relaxed its atoms for up to about eight steps at Γ, and r²SCAN at one other k-point lined up the sheet and the film's middle by the potentials at their atoms. The insulator's edges are medians over 6 cells of the glass alone, which PET-MAD quenched and r²SCAN relaxed. They are from PBE0 with 1/ε∞ of exact exchange, in one snapshot of PET-MAD's zero-point and 300 K vibrations. The sheet is cut from the 2H crystal, as r²SCAN+rVV10 relaxes that. Its edges are the free sheet's in HSE06, each moved as spin–orbit coupling moves r²SCAN's. The code is our DFT code, but for the crystal, the spin–orbit shifts and the glass's ε∞, which are VASP's.", "check_against_measurements": {"summary": "This method failed its check, against 20 barriers for holes by photoemission on MoS₂ and WS₂ of one or more layers. A change of insulator was 1.31 eV off (root mean square), where 0.5 was allowed and predicting no change gives 1.28. The values were 1.0 eV off, and the worst, one each of TiO₂ and ZnO, 2.5 eV. Three changes of channel on silica were 0.95 eV off, against 0.57. Six conduction edges by internal photoemission were from 0.4 eV too low to 1.4 eV too high. These figures are from before hydrogen was tethered to the anions in the melt. The channel's gap, which the barrier for electrons subtracts, is unchecked, as are the density, the permittivity and the bonds.", "properties": {}}, "caveats": ["The barriers rest on the dipoles of the film's faces, which the potential and the assumed amount of hydrogen set, and the standard errors leave that out. The potential feels no long-range field, and nothing keeps a film unpolarised. So a stack's barriers are for the film's middle, between faces whose own can differ by 2 eV. An insulator that is grown on a sheet may meet it quite differently, and its screening of the sheet's gap isn't included.", "A stack has a gap if r²SCAN gives it over 0.3 eV at its one k-point. The others are averaged in, and the mean is unsound if they are the majority.", "By our own rule, a cell is partly crystallised if its cations' strongest Bragg peak is over half a perfect crystal's. Glassy ones have 0.15 to 0.4 of it, and some lie between.", "The hybrid's gaps of these glasses can miss those of real films by about 2 eV either way. Silica's is 9.9 eV against a measured 8.9 (Afanas'ev and Stesmans, 2000).", "The quick quench leaves defects in some films, such as molecules of water, or silicon with under four anions."], "against_photoemission": "This very pair wasn't compared. In the check's ZrO₂ on monolayer MoS₂, the barrier for holes is 1.51 eV below one group's measured value. In the check's ZrO₂ on multilayer MoS₂, the barrier for holes is 0.23 eV above one group's measured value. Those two groups' measurements conflict by about 1.7 eV, once the calculated change with thickness is allowed for. This design may miss by another amount.", "this_stack": {"electron_barrier_ev": 2.18, "hole_barrier_ev": 1.607, "r2scan_gap_at_one_k_point_ev": 2.126}, "mean_of_all_stacks": {"electron_barrier_ev": 2.257, "hole_barrier_ev": 1.531, "percent_with_a_gap": 100.0}, "partly_crystallised": false, "strongest_bragg_peak_of_the_cations": 0.285, "closest_pair_across_without_hydrogen": {"atoms": "S–O", "angstrom": 3.02}, "hydrogens_on_no_anion": 0, "oxygens_with_two_or_more_hydrogens": 0, "quench_ps": 13.8, "structure_from_learned_potential": {"lattice_angstrom": [[11.0, 0.0, 0.0], [-5.5, 9.526, 0.0], [0.0, 0.0, 23.912]], "sites_fractional": [["Mo", 0.1633, 0.6561, 0.0618], ["S", 0.8288, 0.3225, 0.9964], ["S", 0.8284, 0.3231, 0.1266], ["Mo", 0.3302, 0.9893, 0.0625], ["S", 0.9955, 0.6561, 0.9974], ["S", 0.9927, 0.655, 0.1246], ["Mo", 0.162, 0.1566, 0.0626], ["S", 0.8276, 0.8228, 0.9967], ["S", 0.8276, 0.8232, 0.127], ["Mo", 0.3295, 0.4897, 0.0627], ["S", 0.9957, 0.1562, 0.9971], ["S", 0.9943, 0.1566, 0.1271], ["Mo", 0.4953, 0.8228, 0.0619], ["S", 0.1644, 0.4894, 0.9975], ["S", 0.162, 0.4898, 0.1274], ["Mo", 0.4953, 0.3227, 0.0623], ["S", 0.1627, 0.989, 0.9985], ["S", 0.1616, 0.9887, 0.1271], ["Mo", 0.6615, 0.6562, 0.0619], ["S", 0.3287, 0.323, 0.9975], ["S", 0.329, 0.3231, 0.1276], ["Mo", 0.8281, 0.9893, 0.0619], ["S", 0.4949, 0.6558, 0.9971], ["S", 0.4959, 0.6574, 0.1272], ["Mo", 0.662, 0.156, 0.0617], ["S", 0.3293, 0.8233, 0.9969], ["S", 0.3293, 0.8228, 0.1273], ["Mo", 0.8262, 0.4876, 0.0612], ["S", 0.4952, 0.1562, 0.9972], ["S", 0.4964, 0.1566, 0.1272], ["Mo", 0.9934, 0.8228, 0.0618], ["S", 0.6604, 0.4892, 0.9967], ["S", 0.662, 0.4899, 0.1268], ["Mo", 0.9956, 0.3232, 0.0619], ["S", 0.6618, 0.9892, 0.9968], ["S", 0.6619, 0.9899, 0.1268], ["Zr", 0.1395, 0.1782, 0.3234], ["Zr", 0.7708, 0.3891, 0.3635], ["O", 0.5403, 0.475, 0.7321], ["O", 0.7369, 0.8809, 0.533], ["O", 0.4585, 0.9499, 0.7735], ["Mg", 0.1183, 0.4218, 0.3667], ["O", 0.1358, 0.6691, 0.5519], ["O", 0.0988, 0.1761, 0.503], ["Zr", 0.6608, 0.8115, 0.4457], ["Zr", 0.3446, 0.5395, 0.4845], ["Zr", 0.2852, 0.186, 0.4664], ["O", 0.8673, 0.5464, 0.4297], ["Zr", 0.0512, 0.6476, 0.3169], ["Zr", 0.9739, 0.959, 0.6789], ["O", 0.8266, 0.5653, 0.3147], ["O", 0.6081, 0.2751, 0.5728], ["O", 0.5245, 0.811, 0.6204], ["O", 0.0348, 0.0698, 0.2572], ["O", 0.5906, 0.3947, 0.4889], ["Zr", 0.834, 0.426, 0.7318], ["O", 0.9856, 0.2836, 0.5702], ["O", 0.1551, 0.7681, 0.7955], ["Zr", 0.3779, 0.6313, 0.6676], ["Zr", 0.6181, 0.2193, 0.4888], ["O", 0.9372, 0.7261, 0.8778], ["O", 0.4049, 0.2654, 0.6423], ["O", 0.2043, 0.4361, 0.6457], ["O", 0.3723, 0.7409, 0.488], ["O", 0.794, 0.7907, 0.6547], ["O", 0.4454, 0.6446, 0.4057], ["Mg", 0.6267, 0.9716, 0.5634], ["O", 0.2245, 0.1102, 0.3826], ["O", 0.5487, 0.6207, 0.511], ["O", 0.5106, 0.5586, 0.6332], ["Mg", 0.1615, 0.9098, 0.4015], ["O", 0.3719, 0.6541, 0.8434], ["Zr", 0.2722, 0.8551, 0.5143], ["O", 0.1112, 0.6889, 0.2408], ["O", 0.0664, 0.1754, 0.6776], ["O", 0.7601, 0.8768, 0.3651], ["O", 0.8584, 0.0427, 0.4552], ["O", 0.9375, 0.7578, 0.5459], ["Zr", 0.4889, 0.2728, 0.7235], ["O", 0.6548, 0.2793, 0.7724], ["O", 0.1132, 0.4414, 0.4569], ["O", 0.554, 0.3586, 0.3601], ["O", 0.3096, 0.4066, 0.5509], ["Zr", 0.4952, 0.4039, 0.5704], ["O", 0.9584, 0.4349, 0.3356], ["Mg", 0.7767, 0.0748, 0.3778], ["O", 0.0217, 0.8087, 0.3468], ["O", 0.5253, 0.7337, 0.7273], ["O", 0.858, 0.7978, 0.4511], ["Mg", 0.031, 0.5636, 0.4798], ["O", 0.644, 0.1816, 0.3345], ["Zr", 0.9359, 0.2394, 0.4827], ["O", 0.3467, 0.3835, 0.4365], ["O", 0.2178, 0.631, 0.3486], ["O", 0.8208, 0.6042, 0.7491], ["O", 0.3764, 0.3845, 0.8255], ["Zr", 0.1352, 0.2483, 0.5937], ["Zr", 0.1855, 0.6093, 0.8155], ["O", 0.2718, 0.3889, 0.3267], ["O", 0.6164, 0.6228, 0.3042], ["O", 0.2694, 0.5245, 0.7471], ["Zr", 0.2737, 0.9058, 0.7379], ["O", 0.9978, 0.2061, 0.3637], ["O", 0.7004, 0.5603, 0.5807], ["Zr", 0.7665, 0.5888, 0.4914], ["O", 0.6431, 0.092, 0.6293], ["Zr", 0.468, 0.484, 0.3639], ["O", 0.7323, 0.0488, 0.7411], ["Mg", 0.635, 0.101, 0.8023], ["O", 0.4441, 0.1365, 0.4368], ["O", 0.6708, 0.6975, 0.8268], ["O", 0.0666, 0.2322, 0.7863], ["O", 0.2984, 0.1179, 0.7627], ["O", 0.2445, 0.9211, 0.591], ["O", 0.358, 0.1912, 0.5425], ["O", 0.6539, 0.6088, 0.4142], ["O", 0.9107, 0.5752, 0.6543], ["O", 0.0077, 0.4548, 0.772], ["O", 0.4773, 0.0134, 0.5313], ["O", 0.6727, 0.3713, 0.6718], ["Zr", 0.9584, 0.9526, 0.5114], ["O", 0.1783, 0.7578, 0.4395], ["Zr", 0.7015, 0.5786, 0.6706], ["Zr", 0.0458, 0.7368, 0.6084], ["O", 0.3087, 0.7759, 0.6869], ["Zr", 0.0845, 0.3541, 0.7165], ["O", 0.9053, 0.3299, 0.6769], ["O", 0.1561, 0.9677, 0.4813], ["O", 0.9339, 0.9352, 0.7666], ["O", 0.8596, 0.4374, 0.5298], ["O", 0.0959, 0.8757, 0.6828], ["O", 0.4428, 0.0672, 0.6879], ["O", 0.5787, 0.9286, 0.4156], ["O", 0.7693, 0.0982, 0.853], ["Zr", 0.859, 0.7481, 0.8075], ["Zr", 0.5623, 0.9456, 0.6963], ["Zr", 0.4479, 0.1377, 0.3479], ["O", 0.7831, 0.2575, 0.4308], ["O", 0.3345, 0.1673, 0.2833], ["Zr", 0.2166, 0.2008, 0.8166], ["Zr", 0.3629, 0.7826, 0.3982], ["O", 0.0213, 0.0216, 0.5938], ["O", 0.0816, 0.5499, 0.8864], ["Mg", 0.8742, 0.0673, 0.7951], ["Zr", 0.4346, 0.1004, 0.6057], ["Zr", 0.8113, 0.7279, 0.3586], ["O", 0.1236, 0.0725, 0.8782], ["Zr", 0.4745, 0.5907, 0.7951], ["O", 0.3335, 0.9264, 0.3554], ["O", 0.7506, 0.1611, 0.5303], ["Mg", 0.6406, 0.7274, 0.5859], ["Zr", 0.8041, 0.3076, 0.5994], ["H", 0.6344, 0.5755, 0.2741], ["H", 0.0594, 0.0245, 0.2287], ["H", 0.3625, 0.1877, 0.2448], ["H", 0.0707, 0.6836, 0.2045], ["H", 0.0311, 0.7431, 0.8831], ["H", 0.1195, 0.0341, 0.9147], ["H", 0.983, 0.513, 0.8923], ["H", 0.7838, 0.11, 0.8925]]}, "structure_after_r2scan": {"lattice_angstrom": [[11.0, 0.0, 0.0], [-5.5, 9.526, 0.0], [0.0, 0.0, 23.912]], "sites_fractional": [["Mo", 0.1242, 0.6007, 0.0582], ["S", 0.7909, 0.2677, 0.9928], ["S", 0.79, 0.2668, 0.1236], ["Mo", 0.2906, 0.9333, 0.0584], ["S", 0.9558, 0.6001, 0.994], ["S", 0.9553, 0.5993, 0.1227], ["Mo", 0.1235, 0.101, 0.0586], ["S", 0.79, 0.7673, 0.9929], ["S", 0.7896, 0.7675, 0.124], ["Mo", 0.2906, 0.4341, 0.0586], ["S", 0.9571, 0.1011, 0.9931], ["S", 0.9565, 0.1009, 0.1236], ["Mo", 0.4569, 0.7672, 0.0577], ["S", 0.1247, 0.4344, 0.9931], ["S", 0.1241, 0.4345, 0.124], ["Mo", 0.4565, 0.2671, 0.0584], ["S", 0.123, 0.9329, 0.994], ["S", 0.1236, 0.9339, 0.1238], ["Mo", 0.6236, 0.6008, 0.0583], ["S", 0.29, 0.2675, 0.9932], ["S", 0.2903, 0.2673, 0.124], ["Mo", 0.7902, 0.934, 0.0583], ["S", 0.4568, 0.6, 0.9927], ["S", 0.4574, 0.6015, 0.1235], ["Mo", 0.6238, 0.1006, 0.0581], ["S", 0.2898, 0.7667, 0.9924], ["S", 0.2917, 0.7673, 0.1233], ["Mo", 0.7888, 0.4328, 0.0584], ["S", 0.4568, 0.1005, 0.9929], ["S", 0.4572, 0.1003, 0.1236], ["Mo", 0.9556, 0.7671, 0.0586], ["S", 0.6228, 0.4336, 0.9929], ["S", 0.6229, 0.4337, 0.1238], ["Mo", 0.9575, 0.2679, 0.0585], ["S", 0.6241, 0.9342, 0.9926], ["S", 0.6232, 0.9337, 0.1233], ["Zr", 0.1592, 0.1984, 0.3245], ["Zr", 0.7904, 0.402, 0.3622], ["O", 0.5375, 0.4889, 0.7348], ["O", 0.7451, 0.8971, 0.5353], ["O", 0.4584, 0.9568, 0.7713], ["Mg", 0.1399, 0.444, 0.3673], ["O", 0.169, 0.6898, 0.5509], ["O", 0.1099, 0.1912, 0.5058], ["Zr", 0.6748, 0.8217, 0.4491], ["Zr", 0.3531, 0.5579, 0.4866], ["Zr", 0.2923, 0.2, 0.4681], ["O", 0.8844, 0.5792, 0.4256], ["Zr", 0.0683, 0.6638, 0.313], ["Zr", 0.9781, 0.9738, 0.6798], ["O", 0.8454, 0.5791, 0.3132], ["O", 0.6336, 0.3053, 0.5743], ["O", 0.5262, 0.8326, 0.6222], ["O", 0.054, 0.1012, 0.2565], ["O", 0.6125, 0.4232, 0.4918], ["Zr", 0.8391, 0.4393, 0.7311], ["O", 0.0023, 0.3184, 0.5694], ["O", 0.159, 0.7885, 0.7948], ["Zr", 0.3744, 0.6493, 0.6687], ["Zr", 0.6313, 0.2441, 0.4898], ["O", 0.9413, 0.7397, 0.8789], ["O", 0.4192, 0.2851, 0.6417], ["O", 0.2041, 0.4527, 0.6486], ["O", 0.4033, 0.7706, 0.4868], ["O", 0.7889, 0.8123, 0.6602], ["O", 0.4538, 0.6556, 0.4078], ["Mg", 0.6489, 0.0019, 0.5642], ["O", 0.2386, 0.1273, 0.384], ["O", 0.549, 0.6317, 0.5176], ["O", 0.5093, 0.5774, 0.6353], ["Mg", 0.1813, 0.9277, 0.4019], ["O", 0.3729, 0.6677, 0.8457], ["Zr", 0.2966, 0.8783, 0.5152], ["O", 0.1176, 0.7088, 0.2349], ["O", 0.0809, 0.1931, 0.6819], ["O", 0.793, 0.8843, 0.3704], ["O", 0.8705, 0.0578, 0.4579], ["O", 0.9665, 0.7816, 0.5565], ["Zr", 0.4938, 0.2881, 0.7234], ["O", 0.6576, 0.2911, 0.7718], ["O", 0.1276, 0.461, 0.4564], ["O", 0.5762, 0.379, 0.3651], ["O", 0.3143, 0.4199, 0.553], ["Zr", 0.5071, 0.4288, 0.569], ["O", 0.9801, 0.4526, 0.3344], ["Mg", 0.8077, 0.0711, 0.3775], ["O", 0.042, 0.8202, 0.348], ["O", 0.5196, 0.7489, 0.7284], ["O", 0.8713, 0.808, 0.4606], ["Mg", 0.0543, 0.5911, 0.4762], ["O", 0.659, 0.2043, 0.3311], ["Zr", 0.9489, 0.2568, 0.4821], ["O", 0.3607, 0.4002, 0.4406], ["O", 0.2369, 0.6541, 0.3469], ["O", 0.8351, 0.626, 0.7445], ["O", 0.3729, 0.3964, 0.827], ["Zr", 0.1412, 0.2711, 0.5969], ["Zr", 0.1911, 0.6301, 0.8145], ["O", 0.2903, 0.4075, 0.3297], ["O", 0.6384, 0.6362, 0.3103], ["O", 0.2714, 0.5405, 0.7494], ["Zr", 0.2755, 0.9228, 0.7359], ["O", 0.0172, 0.2235, 0.3672], ["O", 0.7106, 0.5849, 0.5866], ["Zr", 0.796, 0.6069, 0.5002], ["O", 0.6553, 0.1153, 0.6306], ["Zr", 0.4864, 0.5013, 0.3688], ["O", 0.7384, 0.0612, 0.7429], ["Mg", 0.6337, 0.1107, 0.8029], ["O", 0.4582, 0.1557, 0.4374], ["O", 0.6792, 0.7117, 0.8219], ["O", 0.0664, 0.2467, 0.7912], ["O", 0.3021, 0.1339, 0.7616], ["O", 0.2697, 0.9453, 0.5916], ["O", 0.3865, 0.2151, 0.5402], ["O", 0.6626, 0.627, 0.4212], ["O", 0.9403, 0.5609, 0.6475], ["O", 0.0121, 0.472, 0.7735], ["O", 0.5006, 0.0396, 0.5308], ["O", 0.682, 0.4016, 0.674], ["Zr", 0.9734, 0.9676, 0.5166], ["O", 0.2024, 0.7804, 0.4403], ["Zr", 0.6921, 0.5992, 0.6745], ["Zr", 0.0805, 0.7457, 0.6138], ["O", 0.2808, 0.7758, 0.6821], ["Zr", 0.0863, 0.3657, 0.7201], ["O", 0.9015, 0.3261, 0.6818], ["O", 0.1689, 0.9837, 0.4831], ["O", 0.9465, 0.9529, 0.7686], ["O", 0.8842, 0.4852, 0.5287], ["O", 0.0973, 0.8865, 0.6817], ["O", 0.4514, 0.0837, 0.6884], ["O", 0.6022, 0.9397, 0.4086], ["O", 0.7662, 0.1067, 0.8545], ["Zr", 0.8707, 0.7623, 0.807], ["Zr", 0.5735, 0.9664, 0.6962], ["Zr", 0.466, 0.1591, 0.3487], ["O", 0.8001, 0.2881, 0.4326], ["O", 0.3508, 0.1894, 0.2852], ["Zr", 0.2167, 0.2103, 0.8175], ["Zr", 0.3851, 0.8039, 0.3971], ["O", 0.0195, 0.0456, 0.5971], ["O", 0.0705, 0.5694, 0.8835], ["Mg", 0.876, 0.0769, 0.7979], ["Zr", 0.458, 0.126, 0.6057], ["Zr", 0.8311, 0.726, 0.3671], ["O", 0.1278, 0.0776, 0.8783], ["Zr", 0.4755, 0.6045, 0.7966], ["O", 0.355, 0.9493, 0.3558], ["O", 0.7711, 0.1942, 0.5307], ["Mg", 0.6406, 0.7478, 0.5886], ["Zr", 0.8308, 0.3501, 0.6013], ["H", 0.6611, 0.5924, 0.2802], ["H", 0.057, 0.031, 0.2336], ["H", 0.3746, 0.2083, 0.2462], ["H", 0.0585, 0.6796, 0.2022], ["H", 0.9987, 0.6959, 0.8846], ["H", 0.1163, 0.0088, 0.9059], ["H", 0.0, 0.4729, 0.8867], ["H", 0.7721, 0.109, 0.8944]]}, "definitions": "The barrier for holes is the channel's valence edge less the insulator's, and that for electrons is the insulator's conduction edge less the channel's. By our own rule, the glass's valence edge passes over one filled level for every 20 anions, which in oxides usually puts it 0.2 to 0.7 eV under the highest, and with nitrogen can put it further. Its conduction edge passes over up to as many empty levels that are spread over fewer than ten atoms.", "run_times": ["r²SCAN and HSE06 on the channel in our DFT code, 2 runs (3 to 12 atoms): 8 to 30 s each on 16 vCPUs (AMD EPYC, Intel Xeon).", "melt, quench and vibrations of the glass with PET-MAD, 6 runs (98 atoms): 1,348 to 2,539 s each on 4 vCPUs (AMD EPYC).", "r²SCAN relaxation of the glass in our DFT code, 6 runs (98 atoms): 128 to 372 s each on 16 vCPUs (AMD EPYC, Intel Xeon).", "levels of the glass in our DFT code, once with HSE06 and twice with dielectric-dependent PBE0, 6 runs (98 atoms): 221 to 658 s each on 16 vCPUs (AMD EPYC, Intel Xeon).", "melt and quench of the film with PET-MAD, 16 runs (124 atoms): 1,217 to 3,455 s each on 4 vCPUs (AMD EPYC, Intel Xeon).", "relaxation of the sheet on the film with PET-MAD and D3, 16 runs (160 atoms): 345 to 771 s each on 4 vCPUs (AMD EPYC, Intel Xeon).", "r²SCAN+rVV10 relaxation of the stack in our DFT code, 16 runs (160 atoms): 58 to 186 s each on 16 vCPUs (AMD EPYC, Intel Xeon)."]}